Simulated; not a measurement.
{"formula": "TiW2Mn", "space_group": "F-43m", "property": "Bader charges", "method": {"name": "r²SCAN, with Bader's analysis of the density", "program": "our DFT code", "known_error": "In our tests on over 100 crystals, our DFT code's and VASP's mean charges of an element differed by 0.01 e in the median, and by about 0.3 e at most, in perchlorates, where our DFT code's match a calculation with all the electrons."}, "notes": ["Sites are numbered by element in the order of the structure's list, and are given only where an element's atoms differ by 0.05 e or more.", "A Bader charge is not an oxidation state: in a salt it's usually smaller, and in an alloy it also counts how the atoms share the space.", "Our own script averages the atoms' charges, and gives any maximum of the density on a bond between two like atoms of a non-metal or metalloid to those atoms.", "Electrons between the atoms, as in an electride, count as an atom's unless the density has a maximum there.", "The values leave out spin–orbit coupling.", "The remaining notes are on the crystal's structure and ground state.", "r²SCAN can give a metal moments that are too large, or that the real one lacks, and can choose the wrong order."], "values": {"mean_charges_e": {"Ti": 1.27, "W": -0.59, "Mn": -0.08}, "charges_of_unlike_sites_e": {"W1": -0.44, "W2": -0.75}, "mean_basin_volumes_Å3": {"Ti": 9.6, "W": 18.6, "Mn": 12.9}}, "structure": {"cell": {"a": 6.208}, "sites": [["Ti", "4a", 0, 0, 0], ["W", "4b", 0.5, 0.5, 0.5], ["W", "4c", 0.25, 0.25, 0.25], ["Mn", "4d", 0.75, 0.75, 0.75]], "relaxed_in": "r²SCAN", "starting_structure": "a calculated one from the Open Quantum Materials Database"}, "ground_state": {"method": "r²SCAN", "program": "our DFT code", "energy_above_hull_meV_per_atom": 101, "magnetic_order": "antiferromagnetic"}, "run_times": {"this_property": ["Our DFT code, r²SCAN single point with Bader charges (8 atoms, 720 k-points, spin-polarised): 2.0 min on 4 vCPUs (Intel Xeon)."]}}